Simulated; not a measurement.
{"material": "Pd(001) on MgCO₃(10−14) (calcite structure)", "family": "metal films on oxides and halides", "design": {"metal": "Pd(001)", "substrate": "MgCO3(10-14)"}, "interface": "Pd(001) on MgCO₃(10−14) (calcite structure)", "metal_structure": "fcc", "model": "A clean film on a clean face, at 0 K. It is strained to a common cell with at least six of its atoms to a layer, and never to a smaller one or a multiple of that, even where the two lattices match, so it usually meets the face at many different sites. The work of adhesion is the work to part them, or twice the metal's surface energy if that is less. The contact angle follows from it by the Young–Dupré equation.", "method": "r²SCAN+rVV10 with PAW at 450 eV, in the DFT code. The learned potential PET-MAD searched for the face's reconstruction and the film's placing, and DFT relaxed the lowest that it found, with the ceramic's lower half held and the film's outer layers rigid. There is no dipole correction. Each material's crystal and surface energy, and an insulator's band edges, were calculated once beforehand, and aren't among this design's timed runs.", "check_against_measurements": {"summary": "The work of adhesion was compared with published wetting, mostly read at second hand (Harding 1970, Ogino 1973, Li 1992, Gladkikh 2015, and others). Nearly all is of liquid drops, whose works were divided by 0.78, the median ratio of the liquids' measured tensions to the calculated surface energies. On 46 pairs, changes were 0.73 J/m² off, against 0.84 for predicting none, but changes of substrate alone were no better than predicting none, and Fe, Co and Ni on silica came out about 1 J/m² too low. So the least change is supported only for a change of metal. A single contact angle, fitted to all pairs, does better, at 0.60. Pairs that reacted in the laboratory were left out, though some are allowed here, such as Ti on MgO. The angle was not scored, and the height and the barrier are unchecked. Three pairs that were found later, on Y₂O₃ and BaTiO₃, were missed by 0.4 to 0.6 J/m², and leave those figures nearly as they are. Only 16 of the listed crystals were compared, so the rest are unchecked, as are films of Sb, Bi and compounds.", "properties": {"work of adhesion": {"bar": "missed, with an error in a change of 0.73 J/m² where at most 0.45 was allowed, and 73% of signs right where 80% were needed", "least_change_taken_as_resolved": "0.8 J/m²"}}, "failed": {"a work of adhesion's change between two substrates": "an error in a change of 0.68 J/m², against a bar of 0.45 and 0.60 for predicting no change"}}, "work_of_adhesion_J_per_m2": 0.69, "work_to_part_J_per_m2": 0.69, "work_to_part_before_sides_relax_J_per_m2": 0.76, "work_to_part_by_PET_MAD_J_per_m2": 0.37, "given_back_as_sides_relax_J_per_m2": {"film": 0.01, "ceramic": 0.06}, "contact_angle_degrees": 132, "metal_surface_energy_J_per_m2": 2.1, "ceramic_surface_energy_mean_of_both_faces_J_per_m2": 0.78, "first_layer_above_highest_ceramic_atom_angstrom": 2.17, "first_layer_to_nearest_ceramic_atom": {"Pd–O": {"least_angstrom": 2.24, "mean_angstrom": 2.68, "film_atoms": 13, "film_atoms_near_the_least": 5, "near_means_within_angstrom": 0.35}, "Pd–Mg": {"least_angstrom": 3.13, "mean_angstrom": 3.37, "film_atoms": 13, "film_atoms_near_the_least": 9, "near_means_within_angstrom": 0.35}, "Pd–C": {"least_angstrom": 3.09, "mean_angstrom": 3.36, "film_atoms": 13, "film_atoms_near_the_least": 7, "near_means_within_angstrom": 0.35}}, "in_the_top_angstrom_of_a_cell_of_the_bare_face": "4 O, 2 C and 2 Mg", "area_angstrom2": 101.0, "film_principal_strains": [0.0398, -0.0128], "angle_as_laid_between_film_shortest_in_plane_bond_and_face_shortest_repeat_degrees": 38.2, "k_mesh": [3, 2, 1], "electron_barrier_with_HSE06_edges_eV": 3.07, "ceramic_HSE06_gap_on_its_mesh_eV": 7.18, "barrier_range_over_the_middle_atoms_eV": 0.09, "barrier_definition": "The bulk's HSE06 conduction edge, lined up on the electrostatic potential at the slab's middle atoms, less the slab's r²SCAN+rVV10 Fermi level. The range is the span of those atoms' line-ups. That span is between single sites of a thin, relaxed slab, and isn't the mean's error. In 173 test designs the innermost atoms alone moved the mean by at most about 0.25 eV.", "bulk_HSE06_and_r2SCAN_edges_seconds_on_16_CPUs": 46, "crystals": ["MgCO₃ is indexed in R-3c, with a = 4.626 Å, c = 14.847 Å, as DFT relaxed it. It started from the Crystallography Open Database's entry 9000971, which PET-MAD relaxed first."], "structure_relaxed_by_PET_MAD": {"cell_angstrom": [[-3.666, -7.809, 0.0], [11.107, -3.904, 0.0], [0.0, 0.0, 28.629]], "elements": ["O", "O", "O", "O", "O", "O", "Mg", "Mg", "Mg", "C", "C", "C", "Mg", "Mg", "Mg", "O", "O", "O", "C", "C", "C", "O", "O", "O", "O", "O", "O", "O", "O", "O", "O", "O", "O", "O", "O", "O", "Mg", "Mg", "Mg", "C", "C", "C", "Mg", "Mg", "Mg", "C", "C", "C", "O", "O", "O", "O", "O", "O", "O", "O", "O", "O", "O", "O", "O", "O", "O", "O", "O", "O", "Mg", "Mg", "Mg", "C", "C", "C", "Mg", "Mg", "Mg", "C", "C", "C", "O", "O", "O", "O", "O", "O", "O", "O", "O", "O", "O", "O", "O", "O", "O", "O", "O", "O", "Mg", "Mg", "Mg", "C", "C", "C", "Mg", "Mg", "Mg", "C", "C", "C", "O", "O", "O", "O", "O", "O", "O", "O", "O", "O", "O", "O", "Pd", "Pd", "Pd", "Pd", "Pd", "Pd", "Pd", "Pd", "Pd", "Pd", "Pd", "Pd", "Pd", "Pd", "Pd", "Pd", "Pd", "Pd", "Pd", "Pd", "Pd", "Pd", "Pd", "Pd", "Pd", "Pd", "Pd", "Pd", "Pd", "Pd", "Pd", "Pd", "Pd", "Pd", "Pd", "Pd", "Pd", "Pd", "Pd", "Pd", "Pd", "Pd", "Pd", "Pd", "Pd", "Pd", "Pd", "Pd", "Pd", "Pd", "Pd", "Pd"], "positions_angstrom": [[-0.12, -7.448, 5.5], [8.507, -7.448, 5.5], [6.026, -3.544, 5.5], [3.719, -6.702, 5.5], [1.239, -2.798, 5.5], [6.199, -10.607, 5.5], [4.366, -2.746, 6.334], [-1.781, -6.651, 6.334], [6.846, -6.651, 6.334], [0.936, -7.577, 6.169], [-1.545, -3.673, 6.169], [7.082, -3.673, 6.169], [3.736, -8.545, 6.333], [1.256, -4.64, 6.333], [9.882, -4.64, 6.333], [0.881, -0.684, 6.12], [5.842, -8.493, 6.12], [3.361, -4.589, 6.12], [1.571, -1.788, 6.169], [6.532, -9.597, 6.169], [4.051, -5.692, 6.169], [1.641, -8.671, 6.12], [-0.839, -4.767, 6.12], [7.787, -4.767, 6.12], [2.62, -1.824, 6.952], [7.581, -9.633, 6.952], [5.1, -5.728, 6.952], [1.349, -6.612, 6.953], [-1.131, -2.708, 6.953], [7.495, -2.708, 6.953], [3.659, -7.862, 8.246], [1.178, -3.957, 8.246], [9.805, -3.957, 8.246], [-1.194, -7.012, 8.247], [7.432, -7.012, 8.247], [4.952, -3.108, 8.247], [1.916, -6.986, 8.938], [-0.565, -3.082, 8.938], [8.062, -3.082, 8.938], [4.709, -7.964, 8.981], [2.228, -4.06, 8.981], [10.855, -4.06, 8.981], [2.523, -1.153, 8.938], [7.484, -8.962, 8.938], [5.004, -5.058, 8.938], [5.306, -2.114, 8.982], [-0.841, -6.018, 8.982], [7.786, -6.018, 8.982], [0.95, -8.84, 8.958], [-1.53, -4.935, 8.958], [7.097, -4.935, 8.958], [2.916, -5.144, 8.958], [0.436, -1.239, 8.958], [5.396, -9.048, 8.958], [0.198, -6.115, 9.723], [8.825, -6.115, 9.723], [2.678, -10.02, 9.723], [2.582, -3.079, 9.723], [7.543, -10.888, 9.723], [5.063, -6.983, 9.723], [2.525, -7.364, 10.948], [0.049, -3.461, 10.944], [8.666, -3.457, 10.94], [-1.22, -8.255, 10.944], [7.396, -8.252, 10.943], [4.922, -4.339, 10.955], [3.18, -3.461, 11.685], [-2.965, -7.373, 11.67], [5.66, -7.368, 11.682], [-0.196, -8.347, 11.701], [8.427, -8.347, 11.693], [5.948, -4.438, 11.711], [2.586, -9.316, 11.689], [0.104, -5.408, 11.678], [8.728, -5.408, 11.684], [2.877, -6.393, 11.699], [0.396, -2.491, 11.699], [5.353, -10.3, 11.697], [2.19, -5.308, 11.734], [-0.291, -1.407, 11.728], [4.662, -9.217, 11.749], [4.16, -1.622, 11.745], [-1.989, -5.525, 11.723], [6.636, -5.522, 11.738], [3.923, -6.5, 12.444], [1.438, -2.601, 12.452], [6.404, -10.407, 12.433], [0.15, -7.353, 12.443], [8.772, -7.356, 12.439], [6.291, -3.45, 12.465], [-2.41, -7.746, 13.69], [6.205, -7.74, 13.734], [3.743, -3.83, 13.742], [2.5, -8.646, 13.742], [0.007, -4.735, 13.708], [8.625, -4.733, 13.703], [0.758, -7.73, 14.359], [-1.719, -3.809, 14.353], [6.906, -3.808, 14.388], [3.526, -8.671, 14.526], [1.037, -4.801, 14.482], [9.673, -4.775, 14.461], [1.351, -1.903, 14.37], [6.334, -9.703, 14.343], [3.845, -5.785, 14.352], [4.136, -2.868, 14.507], [-2.012, -6.783, 14.448], [6.62, -6.77, 14.48], [3.441, -1.779, 14.572], [8.413, -9.594, 14.53], [5.933, -5.677, 14.55], [1.736, -5.886, 14.539], [-0.745, -1.97, 14.54], [4.223, -9.761, 14.638], [-0.933, -6.919, 15.117], [7.707, -6.888, 15.139], [5.206, -2.988, 15.194], [3.847, -7.629, 15.182], [1.358, -3.791, 15.194], [10.024, -3.757, 15.128], [9.336, -18.681, 17.343], [9.692, -15.973, 17.294], [9.874, -13.267, 17.368], [6.536, -18.369, 17.334], [12.24, -19.038, 17.311], [12.487, -16.326, 17.335], [12.743, -13.56, 17.31], [15.078, -19.338, 17.323], [15.297, -16.606, 17.389], [11.936, -21.752, 17.346], [6.755, -15.685, 17.387], [18.185, -16.918, 17.389], [14.766, -22.021, 17.396], [7.812, -19.91, 19.265], [8.068, -17.204, 19.268], [8.35, -14.502, 19.275], [8.629, -11.796, 19.288], [10.629, -20.206, 19.248], [10.901, -17.489, 19.244], [11.187, -14.804, 19.26], [13.478, -20.504, 19.27], [13.72, -17.82, 19.257], [14.02, -15.1, 19.273], [16.319, -20.806, 19.272], [16.591, -18.106, 19.292], [16.866, -15.401, 19.284], [9.348, -18.705, 21.183], [9.622, -16.002, 21.183], [9.895, -13.299, 21.183], [6.503, -18.405, 21.183], [12.193, -19.006, 21.183], [12.467, -16.303, 21.183], [12.74, -13.6, 21.183], [15.038, -19.306, 21.183], [15.312, -16.603, 21.183], [11.92, -21.709, 21.183], [6.776, -15.702, 21.183], [18.157, -16.903, 21.183], [14.765, -22.009, 21.183], [7.789, -19.907, 23.129], [8.062, -17.204, 23.129], [8.336, -14.501, 23.129], [8.61, -11.798, 23.129], [10.634, -20.207, 23.129], [10.907, -17.504, 23.129], [11.181, -14.801, 23.129], [13.479, -20.507, 23.129], [13.753, -17.804, 23.129], [14.026, -15.101, 23.129], [16.324, -20.808, 23.129], [16.598, -18.105, 23.129], [16.871, -15.402, 23.129]]}, "structure_relaxed_by_DFT": {"cell_angstrom": [[-3.666, -7.809, 0.0], [11.107, -3.904, 0.0], [0.0, 0.0, 28.629]], "elements": ["O", "O", "O", "O", "O", "O", "Mg", "Mg", "Mg", "C", "C", "C", "Mg", "Mg", "Mg", "O", "O", "O", "C", "C", "C", "O", "O", "O", "O", "O", "O", "O", "O", "O", "O", "O", "O", "O", "O", "O", "Mg", "Mg", "Mg", "C", "C", "C", "Mg", "Mg", "Mg", "C", "C", "C", "O", "O", "O", "O", "O", "O", "O", "O", "O", "O", "O", "O", "O", "O", "O", "O", "O", "O", "Mg", "Mg", "Mg", "C", "C", "C", "Mg", "Mg", "Mg", "C", "C", "C", "O", "O", "O", "O", "O", "O", "O", "O", "O", "O", "O", "O", "O", "O", "O", "O", "O", "O", "Mg", "Mg", "Mg", "C", "C", "C", "Mg", "Mg", "Mg", "C", "C", "C", "O", "O", "O", "O", "O", "O", "O", "O", "O", "O", "O", "O", "Pd", "Pd", "Pd", "Pd", "Pd", "Pd", "Pd", "Pd", "Pd", "Pd", "Pd", "Pd", "Pd", "Pd", "Pd", "Pd", "Pd", "Pd", "Pd", "Pd", "Pd", "Pd", "Pd", "Pd", "Pd", "Pd", "Pd", "Pd", "Pd", "Pd", "Pd", "Pd", "Pd", "Pd", "Pd", "Pd", "Pd", "Pd", "Pd", "Pd", "Pd", "Pd", "Pd", "Pd", "Pd", "Pd", "Pd", "Pd", "Pd", "Pd", "Pd", "Pd"], "positions_angstrom": [[-0.12, -7.448, 5.5], [8.507, -7.448, 5.5], [6.026, -3.544, 5.5], [3.719, -6.702, 5.5], [1.239, -2.798, 5.5], [6.199, -10.607, 5.5], [4.366, -2.746, 6.334], [-1.781, -6.651, 6.334], [6.846, -6.651, 6.334], [0.936, -7.577, 6.169], [-1.545, -3.673, 6.169], [7.082, -3.673, 6.169], [3.736, -8.545, 6.333], [1.256, -4.64, 6.333], [9.882, -4.64, 6.333], [0.881, -0.684, 6.12], [5.842, -8.493, 6.12], [3.361, -4.589, 6.12], [1.571, -1.788, 6.169], [6.532, -9.597, 6.169], [4.051, -5.692, 6.169], [1.641, -8.671, 6.12], [-0.839, -4.767, 6.12], [7.787, -4.767, 6.12], [2.62, -1.824, 6.952], [7.581, -9.633, 6.952], [5.1, -5.728, 6.952], [1.349, -6.612, 6.953], [-1.131, -2.708, 6.953], [7.495, -2.708, 6.953], [3.659, -7.862, 8.246], [1.178, -3.957, 8.246], [9.805, -3.957, 8.246], [-1.194, -7.012, 8.247], [7.432, -7.012, 8.247], [4.952, -3.108, 8.247], [1.916, -6.986, 8.938], [-0.565, -3.082, 8.938], [8.062, -3.082, 8.938], [4.709, -7.964, 8.981], [2.228, -4.06, 8.981], [10.855, -4.06, 8.981], [2.523, -1.153, 8.938], [7.484, -8.962, 8.938], [5.004, -5.058, 8.938], [5.306, -2.114, 8.982], [-0.841, -6.018, 8.982], [7.786, -6.018, 8.982], [0.95, -8.84, 8.958], [-1.53, -4.935, 8.958], [7.097, -4.935, 8.958], [2.916, -5.144, 8.958], [0.436, -1.239, 8.958], [5.396, -9.048, 8.958], [0.198, -6.115, 9.723], [8.825, -6.115, 9.723], [2.678, -10.02, 9.723], [2.582, -3.079, 9.723], [7.543, -10.888, 9.723], [5.063, -6.983, 9.723], [2.531, -7.366, 10.928], [0.056, -3.462, 10.926], [8.674, -3.458, 10.922], [-1.219, -8.249, 10.925], [7.402, -8.244, 10.925], [4.924, -4.334, 10.933], [3.181, -3.462, 11.698], [-2.963, -7.373, 11.689], [5.663, -7.367, 11.695], [-0.19, -8.347, 11.685], [8.435, -8.346, 11.68], [5.956, -4.437, 11.69], [2.585, -9.315, 11.702], [0.105, -5.41, 11.691], [8.73, -5.409, 11.696], [2.88, -6.388, 11.682], [0.4, -2.487, 11.686], [5.357, -10.294, 11.68], [2.191, -5.303, 11.694], [-0.29, -1.402, 11.693], [4.664, -9.21, 11.707], [4.164, -1.625, 11.706], [-1.983, -5.527, 11.688], [6.643, -5.523, 11.697], [3.918, -6.49, 12.431], [1.434, -2.593, 12.442], [6.4, -10.396, 12.423], [0.159, -7.362, 12.432], [8.782, -7.364, 12.431], [6.302, -3.456, 12.446], [-2.396, -7.755, 13.658], [6.222, -7.747, 13.689], [3.754, -3.836, 13.697], [2.499, -8.638, 13.701], [0.008, -4.73, 13.667], [8.629, -4.723, 13.666], [0.776, -7.738, 14.39], [-1.707, -3.82, 14.391], [6.924, -3.818, 14.412], [3.542, -8.67, 14.468], [1.047, -4.803, 14.432], [9.686, -4.775, 14.416], [1.352, -1.889, 14.407], [6.334, -9.687, 14.372], [3.847, -5.768, 14.379], [4.146, -2.862, 14.454], [-2.002, -6.777, 14.404], [6.628, -6.764, 14.43], [3.449, -1.776, 14.503], [8.418, -9.59, 14.456], [5.938, -5.671, 14.467], [1.746, -5.889, 14.467], [-0.738, -1.974, 14.472], [4.235, -9.763, 14.548], [-0.925, -6.9, 15.071], [7.706, -6.874, 15.096], [5.213, -2.98, 15.139], [3.876, -7.635, 15.122], [1.374, -3.799, 15.143], [10.048, -3.762, 15.078], [9.318, -18.701, 17.337], [9.69, -15.992, 17.256], [9.867, -13.275, 17.346], [6.53, -18.385, 17.298], [12.229, -19.038, 17.288], [12.458, -16.342, 17.314], [12.736, -13.572, 17.271], [15.054, -19.342, 17.299], [15.273, -16.596, 17.338], [11.932, -21.747, 17.333], [6.729, -15.692, 17.353], [18.194, -16.917, 17.324], [14.752, -22.012, 17.368], [7.795, -19.912, 19.222], [8.059, -17.203, 19.215], [8.337, -14.507, 19.215], [8.619, -11.799, 19.235], [10.618, -20.214, 19.204], [10.899, -17.502, 19.206], [11.177, -14.81, 19.21], [13.478, -20.509, 19.233], [13.722, -17.823, 19.212], [14.012, -15.103, 19.22], [16.311, -20.81, 19.227], [16.586, -18.105, 19.226], [16.859, -15.412, 19.226], [9.34, -18.709, 21.106], [9.614, -16.006, 21.106], [9.887, -13.303, 21.106], [6.495, -18.409, 21.106], [12.185, -19.01, 21.106], [12.459, -16.306, 21.106], [12.733, -13.603, 21.106], [15.03, -19.31, 21.106], [15.304, -16.607, 21.106], [11.912, -21.713, 21.106], [6.769, -15.706, 21.106], [18.149, -16.907, 21.106], [14.757, -22.013, 21.106], [7.781, -19.911, 23.052], [8.054, -17.208, 23.052], [8.328, -14.504, 23.052], [8.602, -11.801, 23.052], [10.626, -20.211, 23.052], [10.9, -17.508, 23.052], [11.173, -14.805, 23.052], [13.471, -20.511, 23.052], [13.745, -17.808, 23.052], [14.018, -15.105, 23.052], [16.316, -20.812, 23.052], [16.59, -18.109, 23.052], [16.864, -15.406, 23.052]]}, "run_times": ["search of a film's placings with PET-MAD (172 atoms): 132 s on 16 vCPUs (AMD EPYC).", "r²SCAN+rVV10 relaxation of a slab, 5 runs (52 to 172 atoms): 27 to 382 s each on 16 vCPUs (AMD EPYC, Intel Xeon).", "r²SCAN+rVV10 levels of a slab (172 atoms): 107 s on 16 vCPUs (AMD EPYC)."]}